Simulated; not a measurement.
{"formula": "CsLiUS3", "space_group": "Cmcm", "property": "orbital make-up of the electronic states", "method": {"name": "r²SCAN+rVV10, with Löwdin's projections of the states", "program": "our DFT code", "known_error": "In our tests on 61 crystals, our DFT code and VASP agreed within 0.05 eV on a centre and 1 point on a share nine times in ten, but another choice of orbitals often changes a share by 10 to 60% of itself, and typically moves a centre by 0.1 eV, or by 0.3 for an early metal's d and 0.7 for a metal's p."}, "notes": ["Our DFT code projects the states on free atoms' orbitals, made orthogonal by Löwdin's method, and our own script averages over energy, so counts and shares are approximate.", "A shell's centre is the mean energy of the middle 80% of its filled states, over all its element's atoms, and its marks are the means around their 10% and 90% points. Its count includes its share of the bonds, so a formally empty shell has one too.", "Energies are from the valence-band top, and states are counted down to −12 eV, or −17 for Cs 5p, U 6d and S 3p. A shell may have gaps between its marks, so its centre is a mean and needn't be a level. Weight in a distant band can pull a mark far out, and the centre too.", "In reality the 5f states of U are much changed by spin–orbit coupling and by correlation, which are left out, so their figures are only a rough guide.", "The shares of the highest filled and the lowest empty state are means over any states that are degenerate with them. Those within 0.3 eV can differ, since a flatter band nearby can outweigh that state.", "The rest of the states lies in shells that aren't named, such as most elements' outer s, or in no orbital, as between the atoms. Most metals' empty p shells aren't projected on, so their neighbours' counts and shares take in part of that weight.", "The empty d shell of Cs isn't projected on, so the other atoms' shares take in part of that weight.", "The d shell of U is wide enough to take in part of the neighbours' states, so its weight in the filled states can be too high.", "These states are calculated without spin–orbit coupling, which would split Cs 5p.", "The remaining notes are on the crystal's structure and ground state.", "A partly filled 5f shell has several states in r²SCAN, and a calculation can end in one that is up to 0.1 eV per atom above the lowest, with another gap and another ranking of the magnetic orders.", "The ground state's moments on uranium are the spins alone, without the orbital moments that spin–orbit coupling brings. The real moments on uranium, and their order, may be quite different, or they may vanish.", "r²SCAN puts the filled 5f levels of uranium too high and the empty ones too low, so the real gap may be much wider than r²SCAN's.", "With spin–orbit coupling a gap in r²SCAN+rVV10 is usually too narrow, so it needn't be nearer the real one than the gap without.", "r²SCAN+rVV10 can choose the wrong magnetic order, or give one to a crystal that really has none."], "caution": "The crystal's structure or ground state is in some doubt; see the notes after the results.", "values": {"filled_shells": {"Cs 5p": {"electrons_per_atom": 6.0, "centre_eV": -8.53, "lower_mark_eV": -8.9, "upper_mark_eV": -8.3}, "U 6d": {"electrons_per_atom": 2.4, "centre_eV": null, "lower_mark_eV": null, "upper_mark_eV": -2.5}, "U 5f": {"electrons_per_atom": 2.9, "centre_eV": -0.78, "lower_mark_eV": -2.5, "upper_mark_eV": -0.1}, "S 3p": {"electrons_per_atom": 4.7, "centre_eV": -2.65, "lower_mark_eV": -3.8, "upper_mark_eV": -1.8}}, "shares_within_0.3_eV_of_the_valence_band_top_percent": {"U 5f": 90, "S 3p": 8, "U 6d": 1, "the rest": 1}, "shares_within_0.3_eV_of_the_conduction_band_bottom_percent": {"U 5f": 85, "S 3p": 9, "U 6d": 3, "the rest": 4}, "shares_of_the_highest_filled_state_percent": {"U 5f": 88, "S 3p": 11, "the rest": 1}, "shares_of_the_lowest_empty_state_percent": {"U 5f": 88, "S 3p": 5, "U 6d": 3, "the rest": 4}}, "structure": {"cell": {"a": 4.125, "b": 14.789, "c": 10.587}, "sites": [["Cs", "4c", 0, 0.2615, 0.25], ["Li", "4c", 0, 0.5398, 0.25], ["U", "4a", 0, 0, 0], ["S", "4c", 0, 0.955, 0.25], ["S", "8f", 0, 0.385, 0.5491]], "relaxed_in": "r²SCAN+rVV10", "starting_structure": "a calculated one from the Open Quantum Materials Database"}, "ground_state": {"method": "r²SCAN+rVV10", "program": "our DFT code", "energy_above_hull_meV_per_atom": 0, "magnetic_order": "antiferromagnetic"}, "notes_on_the_results": {"notes": ["Part of U 6d lies far down, among the s bands, which pull its lower mark down to −12.5 eV, and can pull its centre too, which comes out at −4.74 eV, so neither is given as a value.", "The highest energy at which Cs 5p holds most of the states is −8.18 eV, and the next band begins 3.75 eV above that.", "The remaining notes are on the crystal's structure and ground state.", "In its magnetic order, a distortion shifts atoms by up to 0.01 Å, which is averaged out in the structure that is given."]}, "run_times": {"this_property": ["Our DFT code, r²SCAN+rVV10 single point with density of states (24 atoms, 48 k-points, 336-point k-mesh for the density of states, spin-polarised): 12 min on 16 vCPUs (Intel Xeon)."]}}